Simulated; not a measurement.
{"formula": "Sr6Pd2Au", "space_group": "P-31m", "property": "surface energy and work function", "of": {"face": "(1 0 -1 0)", "terminations": ["Sr2Pd, with Sr2Pd at 2.15 Å beneath it as cut", "Sr2Au, with Sr2Pd at 2.19 Å beneath it as cut"]}, "method": {"name": "r²SCAN on a slab", "program": "dft", "known_error": "In our r²SCAN tests, work functions were 0.2 eV too low on average and up to 0.7 (37 faces of 16 crystals), and five elements' mean surface energies within 21% of measurement; compounds' are untested."}, "notes": ["The surface stress is rough: in our test on one face of a metal, it went from 0.8 to 1.9 N/m with the mesh and the thickness.", "The cut breaks 3.7 Sr–Au (3.16 Å) and 3.7 Sr–Pd (3.04 Å) bonds per nm², for the two new faces together.", "The slab's two sides differ, so its energy and stress are their means, and any pair of numbers is in the order of the terminations.", "The slab is bare and stoichiometric. A learned potential (PET-OMat) chose its cut and starting positions, from which r²SCAN relaxed it, with its middle held. A reconstruction may have been missed, and no other thickness was tried.", "The values leave out spin–orbit coupling."], "structure": {"cell": {"a": 7.541, "c": 7.219}, "sites": [["Sr", "6k", 0.3369, 0, 0.2401], ["Pd", "2c", "1/3", "2/3", 0], ["Au", "1b", 0, 0, 0.5]], "relaxed_in": "r²SCAN", "starting_structure": "a calculated one from the Alexandria database", "slab": {"atoms": 18, "thickness_A": 13.1, "surface_cell": {"a": 7.22, "b": 7.54, "gamma": 90.0}}}, "values": {"mean_surface_energy_J_per_m2": 0.58, "work_function_eV": [2.66, 2.69], "mean_tensile_surface_stress_averaged_over_directions_N_per_m": 0.1, "outer_atoms_move_out_from_slab_middle_A": [{"Pd": -0.1, "Sr": -0.09}, {"Sr": -0.1, "Au": -0.12}]}, "ground_state": {"method": "r²SCAN", "program": "dft", "energy_above_hull_meV_per_atom": 24, "magnetic_order": "none"}, "notes_on_the_results": {"notes": ["Another cut of this face gives 0.6 J/m²."]}, "run_times": {"this_property": ["The learned potential PET-OMat, first guess at the structure, which DFT may not use (9 atoms): 7 s on 4 vCPUs (Intel Xeon).", "The learned potential PET-OMat, screening and relaxations of candidate slabs, 3 runs (at most 112 atoms): from 29 s (1 face) to 4.2 min (12 faces) on 16 vCPUs, summing to 5.4 min.", "r²SCAN relaxation in a fixed cell, 5 runs (cell with vacuum): from 35 s (18 atoms, 25 k-points, 4 steps) to 2.8 min (36 atoms, 15 k-points, 4 steps) on 16 vCPUs (Intel Xeon), summing to 8.1 min.", "r²SCAN single point, 10 runs: from 17 s (9 atoms, 576 k-points) to 2.4 min (36 atoms, 40 k-points, cell with vacuum) on 16 vCPUs (Intel Xeon), summing to 14 min.", "Together these used 7.4 vCPU-hours.", "These runs were for 5 cuts of its faces together."]}}